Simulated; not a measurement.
{"formula": "Nb4NiP", "space_group": "P4/mcc", "property": "electric field gradients and quadrupole couplings", "method": {"name": "r²SCAN", "program": "our DFT code", "known_error": "In our tests on 74 crystals, 83 quadrupole couplings of various elements lay typically 10% from the measured ones, and within 25% four times in five, though small ones can be far off."}, "notes": ["The gradients are for atoms at rest. Vzz is the tensor's principal value of largest size. A coupling is the size of eQVzz/h, for the isotope's tabulated quadrupole moment Q (Stone, IAEA, INDC(NDS)-0833, 2021).", "The gradient at Ni is less sure than the known error says. In our repeats of gradients over 0.3 × 10²¹ V/m² that passed our other checks, our DFT code's and VASP's sizes differed by over a quarter at 17 of 48 sites of Ni and 12 of 44 of Ir, against 4% of all others.", "The remaining notes are on the crystal's structure and ground state.", "A real form can lie above another if it is made at high pressure or temperature. DFT can also misrank two forms, as r²SCAN puts rutile above anatase, and hcp Co above bcc."], "caution": "Some of these results are doubtful; see the notes after them.", "values": {"sites": {"Nb": {"Vzz_1e21_V_per_m2": 3.79, "asymmetry": 0.35, "Vzz_axis": "at right angles to c", "isotope": "93Nb", "quadrupole_coupling_size_MHz": 29.4, "highest_NQR_line_MHz": 4.85}, "Ni": {"Vzz_1e21_V_per_m2": 2.57, "asymmetry": 0.0, "isotope": "61Ni", "quadrupole_coupling_size_MHz": 10.1, "highest_NQR_line_MHz": 5.03}, "P": {"Vzz_1e21_V_per_m2": 7.89, "asymmetry": 0.0}}}, "structure": {"cell": {"a": 6.142, "c": 4.963}, "sites": [["Nb", "8m", 0.1625, 0.3381, 0], ["Ni", "2a", 0, 0, 0.25], ["P", "2c", 0.5, 0.5, 0.25]], "relaxed_in": "r²SCAN", "starting_structure": "a calculated one from the Materials Project"}, "ground_state": {"method": "r²SCAN", "program": "our DFT code", "energy_above_hull_meV_per_atom": 107, "magnetic_order": "none"}, "notes_on_the_results": {"notes": ["By Löwdin's projections, Nb's d orbitals hold 4.37 electrons, and dxy + dx²−y² − (dxz + dyz)/2 − dz² is +0.02, with z along the axis of Vzz. These counts move charge from anions to cations, so they compare only between sites with like neighbours, and to about 0.03 electron. A positive imbalance makes Vzz more positive, but uneven p orbitals, which aren't counted, often outweigh it.", "At Ni and P, a coarser mesh of k-points may change the gradient by up to a quarter, or by 0.04 × 10²¹ V/m² where it is small.", "The remaining notes are on the crystal's structure and ground state.", "The crystal lies 107 meV per atom above another structure of this formula, one from our own calculations in space group P4/nbm."]}, "run_times": {"this_property": ["Our DFT code, r²SCAN single point with electric field gradients (12 atoms, 1,008 k-points): 10 s on 16 vCPUs (AMD EPYC).", "Our DFT code, r²SCAN single point with electric field gradients (12 atoms, 448 k-points): 19 s on 4 vCPUs (AMD EPYC).", "Our DFT code, r²SCAN single point (12 atoms, 448 k-points): 32 s on 4 vCPUs (AMD EPYC).", "Together these used 6.1 vCPU-minutes."]}}